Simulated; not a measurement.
{"formula": "Hf2PdZnGe2", "space_group": "Pmc2_1", "property": "orbital make-up of the electronic states", "method": {"name": "r²SCAN, with Löwdin's projections of the states", "program": "our DFT code", "known_error": "In our tests on 61 crystals, our DFT code and VASP agreed within 0.05 eV on a centre and 1 point on a share nine times in ten, but another choice of orbitals often changes a share by 10 to 60% of itself, and typically moves a centre by 0.1 eV, or by 0.3 for an early metal's d and 0.7 for a metal's p."}, "notes": ["Our DFT code projects the states on free atoms' orbitals, made orthogonal by Löwdin's method, and our own script averages over energy, so counts and shares are approximate.", "A shell's centre is the mean energy of the middle 80% of its filled states, over all its element's atoms, and its marks are the means around their 10% and 90% points. Its count includes its share of the bonds, so a formally empty shell has one too.", "In our tests against measurement (in arXiv:1505.05245 and arXiv:2007.11150), r²SCAN put the d states of Zn and Cd 1.6 to 3.2 eV too high.", "Energies are from the Fermi level, and states are counted down to −12 eV, or −17 for Hf 5d, Zn 3d, Ge 4s and Ge 4p. A shell may have gaps between its marks, so its centre is a mean and needn't be a level. Weight in a distant band can pull a mark far out, and the centre too.", "Densities of states are of both spins, and are converged to about 5%, except beside narrow peaks and in dips. Those at the Fermi level are averaged over about 0.1 eV, so beside a steep edge they take in its tail.", "The rest of the states lies in shells that aren't named, such as most elements' outer s, or in no orbital, as between the atoms. Most metals' empty p shells aren't projected on, so their neighbours' counts and shares take in part of that weight.", "These states are calculated without spin–orbit coupling, which would split Hf 5d."], "structure": {"cell": {"a": 3.918, "b": 7.765, "c": 6.602}, "sites": [["Hf", "2a", 0, 0.0711, 0], ["Hf", "2b", 0.5, 0.4223, 0.053], ["Pd", "2a", 0, 0.3151, 0.3809], ["Zn", "2b", 0.5, 0.1846, 0.6833], ["Ge", "2a", 0, 0.3757, 0.7629], ["Ge", "2b", 0.5, 0.1251, 0.2927]], "relaxed_in": "r²SCAN", "starting_structure": "a calculated one, made by putting other elements into a structure from the Materials Project or the Crystallography Open Database and relaxing it with the learned potential PET-OMat"}, "values": {"filled_shells": {"Hf 5d": {"electrons_per_atom": 3.2, "centre_eV": -2.58, "lower_mark_eV": -7.5, "upper_mark_eV": -0.3}, "Pd 4d": {"electrons_per_atom": 9.2, "centre_eV": -4.02, "lower_mark_eV": -5.6, "upper_mark_eV": -2.0}, "Zn 3d": {"electrons_per_atom": 9.9, "centre_eV": -8.06, "lower_mark_eV": -8.2, "upper_mark_eV": -7.7}, "Ge 4s": {"electrons_per_atom": 1.3, "centre_eV": -9.82, "lower_mark_eV": -11.2, "upper_mark_eV": -4.8}, "Ge 4p": {"electrons_per_atom": 3.3, "centre_eV": -3.81, "lower_mark_eV": -6.8, "upper_mark_eV": -1.4}}, "states_at_the_fermi_level_per_eV_per_atom": 0.59, "mean_states_per_eV_per_atom_in_ranges_from_the_fermi_level": {"−1.5 to 0 eV": 0.41, "−0.3 to 0 eV": 0.61, "0 to 0.3 eV": 0.44, "0 to 1.5 eV": 0.36}, "shares_at_the_fermi_level_percent": {"Hf 5d": 69, "Ge 4p": 11, "Pd 4d": 9, "Ge 4s": 1, "Zn 3d": 1, "the rest": 9}, "states_at_the_fermi_level_per_eV_per_atom_of_its_element": {"Hf 5d": 1.23, "Pd 4d": 0.32, "Zn 3d": 0.029, "Ge 4s": 0.022, "Ge 4p": 0.19}}, "ground_state": {"method": "r²SCAN", "program": "our DFT code", "energy_above_hull_meV_per_atom": 62, "magnetic_order": "none"}, "notes_on_the_results": {"notes": ["Within 1.5 eV of the Fermi level the density of states, per eV and atom and averaged over about 0.1 eV, is highest (0.69) at the lower end of that range. Within 1.5 eV of the Fermi level it is lowest (0.12) at +0.95 eV."]}, "run_times": {"this_property": ["Our DFT code, r²SCAN single point with density of states (12 atoms, 270 k-points, 1,530-point k-mesh for the density of states): 2.3 min on 16 vCPUs (Intel Xeon)."]}}